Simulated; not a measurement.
{"formula": "Rb2KCdF6", "space_group": "P-1", "property": "relaxed structure and formation energy", "method": {"name": "r²SCAN", "program": "dft", "known_error": "On oxides and halides in our tests, it missed measured formation enthalpies by 0.07 eV per atom and volumes by 1% on average. Its competing phases and elements may have used any of our builds. Put on one zero, their energies agreed within 0.13 meV per atom in nine of ten, but about one magnetic run in fifty ended in another state."}, "notes": ["A learned potential took the relaxation's first steps, and DFT finished it. No distortion of lower symmetry was looked for, except any that an order of spins or orbitals brings, so the crystal may be unstable against one.", "The hull is built from a list of measured and predicted phases of these elements, in the same method. Most of those were relaxed by a learned potential and then loosely by DFT, which in a few left the potential's cell as it was.", "The states at the Fermi level are averaged over about 0.1 eV.", "A label such as F1 counts that element's sites, in the structure's order.", "The formation energy is relative to bcc Rb, bcc K, hcp Cd and F₂ molecules.", "Our list of phases has no other structure of this formula, so none was compared.", "Without a U, r²SCAN can turn an insulating oxide or halide with moments into a metal.", "r²SCAN can give a metal moments that are too large, or that the real one lacks, and can choose the wrong order."], "caution": "Some of these results are doubtful; see the notes after them.", "values": {"formation_energy_eV_per_atom": -2.534, "energy_above_hull_meV_per_atom": 19, "cohesive_energy_eV_per_atom": 3.4, "band_gap_eV": 0.0, "states_at_fermi_level_per_eV_per_atom": 0.81, "unenhanced_sommerfeld_coefficient_mJ_per_K2_per_mol_of_atoms": 1.92, "density_g_per_cm3": 3.83, "volume_Å3_per_atom": 18.92, "magnetic_order": "ferromagnetic", "kind_of_order_is_decided_in_this_method": false, "net_moment_μB_per_formula_unit": 1.0, "dimensions_of_bonding": 3, "is_polar": false, "nearest_neighbours_Å": {"Cd–F": 2.11, "K–F": 2.52, "Rb–F": 2.84}, "neighbours": {"Rb": "10 F at 2.84 to 3.63 Å [2 more F at 3.75 Å]", "K": "6 F (2 at 2.52, 2 at 2.53 and 2 at 2.54 Å) [KF₆ octahedron, angles 85 to 95°]", "Cd": "6 F (2 at 2.11, 2 at 2.13 and 2 at 2.16 Å) [CdF₆ octahedron]", "F1": "1 Cd at 2.11 Å, 1 K at 2.53 Å and 2 Rb at 2.87 and 2.88 Å", "F2": "1 Cd at 2.13 Å, 1 K at 2.54 Å and 3 Rb (1 at 2.84, 1 at 2.99 and 1 at 3.51 Å)", "F3": "1 Cd at 2.16 Å, 1 K at 2.52 Å and 4 Rb at 2.91 to 3.58 Å"}, "shortest_distances_of_other_pairs_Å": {"Rb–Cd": 3.87, "Rb–K": 3.9}, "lowest_mixture_of_other_formulas": [{"formula": "RbCdF3", "space_group": "Pm-3m", "share_of_atoms": 0.5, "formation_energy_eV_per_atom": -2.712, "structure_is_from": "the Materials Project"}, {"formula": "RbF2", "space_group": "I4/mmm", "share_of_atoms": 0.3, "formation_energy_eV_per_atom": -2.038, "structure_is_from": "Alexandria"}, {"formula": "KF", "space_group": "Fm-3m", "share_of_atoms": 0.2, "formation_energy_eV_per_atom": -2.929, "structure_is_from": "the Materials Project"}], "energy_above_that_mixture_meV_per_atom": 19}, "structure": {"cell": {"a": 6.277, "b": 6.45, "c": 6.474, "alpha": 119.08, "beta": 89.58, "gamma": 119.77}, "sites": [["Rb", "2i", 0.2491, 0.4996, 0.7374], ["K", "1a", 0, 0, 0], ["Cd", "1f", 0.5, 0, 0.5], ["F", "2i", 0.2112, 1.0053, 0.6659], ["F", "2i", 0.3146, 0.9602, 0.1966], ["F", "2i", 0.281, 0.5377, 0.3071]], "relaxed_in": "r²SCAN", "before_relaxation": {"source": "a calculated one from the Alexandria database", "space_group": "P-1", "cell": {"a": 6.523, "b": 6.525, "c": 6.595, "alpha": 119, "beta": 90.12, "gamma": 119.84}, "sites": [["Rb", "2i", 0.2525, 0.4931, 0.734], ["K", "1a", 0, 0, 0], ["Cd", "1f", 0.5, 0, 0.5], ["F", "2i", 0.2078, 0.9873, 0.6639], ["F", "2i", 0.294, 0.9285, 0.1857], ["F", "2i", 0.3136, 0.5404, 0.318]]}}, "notes_on_the_results": {"notes": ["The magnetic order is undecided, since the lowest states are too close to rank with confidence."]}, "run_times": {"relaxation_and_ground_state": ["The learned potential PET-MAD, first guess at the structure, which DFT may not use (10 atoms): 16 s on 4 vCPUs (AMD EPYC).", "r²SCAN single point, 2 runs (10 atoms): 23 s (120 k-points, light settings) and 27 s (48 k-points, spin-polarised) on 4 vCPUs (Intel Xeon).", "r²SCAN single point, 18 runs (spin-polarised): from 11 s (10 atoms, 144 k-points, light settings) to 74 s (20 atoms, 256 k-points) on 16 vCPUs (Intel Xeon), summing to 6.9 min.", "r²SCAN relaxation (10 atoms, 6×6×6 k-mesh, spin-polarised, 10 steps): 54 s on 16 vCPUs (Intel Xeon).", "r²SCAN single point with band energies, 2 runs (10 atoms, 8×8×8 k-mesh, spin-polarised): 60 s (bands at 36 k-points) and 82 s (bands at 584 k-points) on 16 vCPUs (Intel Xeon).", "Together these used 2.8 vCPU-hours."]}}